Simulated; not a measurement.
{"formula": "Mo6Ni6C", "space_group": "Fd-3m", "property": "plasma frequency and Fermi velocity", "method": {"name": "r²SCAN", "program": "The DFT code and BoltzTraP2 26.3.1", "known_error": "In our tests on 28 metals, its plasma frequencies missed the measured ones by 13% in the median and were mostly too high, most of all in the magnets Fe and FeSn, at 1.7 and 2.6 times the measured."}, "notes": ["BoltzTraP2 interpolated the bands from 1059 irreducible k-points. The sums over the Fermi surface are at 300 K, without spin–orbit coupling. The plasma frequency is Drude's, unscreened. All electrons are taken to have one mean free path λ, which isn't calculated. Correlations that make electrons heavier are left out."], "values": {"plasma_frequency_eV": 2.21, "rms_fermi_velocity_1e5_m_per_s": 1.53, "resistivity_times_mean_free_path_1e-16_ohm_m2": 17.0}, "structure": {"origin_choice": 2, "cell": {"a": 10.827}, "sites": [["Mo", "48f", 0.4258, 0.125, 0.125], ["Ni", "16c", 0, 0, 0], ["Ni", "32e", 0.2082, 0.2082, 0.2082], ["C", "8b", 0.375, 0.375, 0.375]], "relaxed_in": "r²SCAN", "starting_structure": "a calculated one from the Materials Project"}, "ground_state": {"method": "r²SCAN", "program": "dft", "energy_above_hull_meV_per_atom": 0, "magnetic_order": "none"}, "notes_on_the_results": {"notes": ["On their own k-mesh, these sums have 0.98 states per eV and atom at the Fermi level."]}, "run_times": {"this_property": ["r²SCAN single point with band energies (26 atoms, 5×5×5 k-mesh, bands at 16 k-points): 24 s on 4 vCPUs (AMD EPYC).", "r²SCAN single point with band energies, 12 runs (26 atoms, 5×5×5 k-mesh): from 15 s (bands at 35 k-points) to 85 s (bands at 320 k-points) on 16 vCPUs (AMD EPYC), summing to 11 min.", "BoltzTraP2, band interpolation and Boltzmann transport, 6 runs (26 atoms, 16 bands): from 5 s (16 irreducible k-points) to 32 s (1,059 irreducible k-points) on 4 vCPUs (AMD EPYC), summing to 75 s.", "Together these used 3.0 vCPU-hours."]}}